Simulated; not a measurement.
{"series": "Al in place of an atom near conductors' faces", "what_changes": "the face and the site", "about": "These values are gathered from the members' own records, and the series may have further members that aren't given here. A pair of members is compared in the methods that have both. The methods disagree on it if two put it in opposite orders, each by more than any stated margin, and it's otherwise too close to tell if one is within that margin. Signs are counted likewise. A percentage is null where the mean size is within the margin. Agreement between methods doesn't show that they're right.", "quantities": [{"quantity": "the formation energy at the inner site, in eV", "methods_and_checks": ["Plane-wave PAW DFT in VASP 6.6.1, with its usual datasets at 450 eV. rev-vdW-DF2 made the structures, from the proposals of the learned potential PET-MAD. RPBE, BEEF-vdW and r²SCAN+rVV10 are single points on those, with all lengths scaled to each one's own lattice. The face is an ideal one, in a small cell with no other defect, and energies are electronic unless they say otherwise. The outer site is that element's outermost, and the inner one the deepest that was calculated on the same sublattice, each with its depth under the face's outermost atoms. B, C, N, O, P, S, the halogens, Ga, As, In and Sb are counted from their hydrides less H2, H from H2, Mn from its free atom, and the rest from their solids. Our check against measurements, mostly quoted ones, had only lone atoms in pure metals, with no halogen and only two on a lattice site. It added the interstitials' zero-point energies. For the deepest H's energy against the enthalpy of solution in the bulk, in 14 cases (H), rev-vdW-DF2 was off by a mean 0.11 eV (24% of their mean size), and by 21% in the changes between them, which met our mark. The first figure is 42% in RPBE, 52% in BEEF-vdW and 23% in r²SCAN+rVV10. For the face's state against the deepest, beside the enthalpy of segregation, in 15 cases (C, S, Si and H), rev-vdW-DF2 was off by a mean 0.29 eV (23% of their mean size), and by 56% in the changes between them, which missed our mark. The first figure is 25% in RPBE, 25% in BEEF-vdW and 30% in r²SCAN+rVV10. Those on a lattice site were off by 0.70 eV (50%) and 0.75 eV (79%), against measurements that we had marked beforehand as weak."], "members": [{"member": "Co at 0.0 and 3.8 Å in CoSi₂(110)", "note": "The state at 1.9 Å isn't the lowest that was found. A structure with the guest over 2.4 Å from the site lies 0.96 eV lower, in rev-vdW-DF2 on the structures' mesh, and such structures weren't sought for themselves.", "rev-vdW-DF2": 2.36, "RPBE": 2.27, "BEEF-vdW": 2.24, "r²SCAN+rVV10": 2.34}, {"member": "Co at 0.1 and 4.3 Å in CoSi(100)", "note": "The clean slab may be a magnet, as its test with spin gave no usable energy.", "rev-vdW-DF2": 1.65, "RPBE": 1.57, "BEEF-vdW": 1.6, "r²SCAN+rVV10": 1.59}, {"member": "Co at 0.2 and 4.1 Å in CoAl(110)", "rev-vdW-DF2": 1.78, "RPBE": 1.64, "BEEF-vdW": 1.71, "r²SCAN+rVV10": 1.74}, {"member": "Co at 0.7 and 3.8 Å in CoSi₂(111)", "note": "At 0.7 Å the guest lies 0.9 Å off the site, beside or over the vacancy, rather than in it.", "rev-vdW-DF2": 2.41, "RPBE": 2.32, "BEEF-vdW": 2.33, "r²SCAN+rVV10": 2.34}, {"member": "Cu at 0.0 and 3.7 Å in Cu(110)"}, {"member": "Cu at 0.0 and 4.1 Å in Cu(111)", "rev-vdW-DF2": -0.7, "RPBE": -0.7}, {"member": "Cu at 0.0 and 5.4 Å in Cu(100)"}, {"member": "Cu at 1.0 and 3.5 Å in θ-CuAl₂(001)", "note": "The state at 1.0 Å may be a magnet, as its test with spin gave no usable energy.", "r²SCAN+rVV10": 1.0}, {"member": "Ir at 0.0 and 3.8 Å in Ir(100)", "rev-vdW-DF2": -1.26, "RPBE": -1.31, "BEEF-vdW": -1.31, "r²SCAN+rVV10": -1.43}, {"member": "Ir at 0.0 and 4.4 Å in Ir(111)", "rev-vdW-DF2": -1.28, "RPBE": -1.32, "BEEF-vdW": -1.32, "r²SCAN+rVV10": -1.45}, {"member": "Ir at 0.0 and 4.6 Å in Ir(211)", "rev-vdW-DF2": -1.27, "RPBE": -1.31, "BEEF-vdW": -1.31, "r²SCAN+rVV10": -1.44}, {"member": "Ir at 0.3 and 4.4 Å in IrAl(110)", "rev-vdW-DF2": 1.85, "RPBE": 1.8, "BEEF-vdW": 1.9, "r²SCAN+rVV10": 1.97}, {"member": "Ir at 0.6 and 3.5 Å in IrSi(011)", "note": "At 0.6 Å the guest lies 1.0 Å off the site, beside or over the vacancy, rather than in it. The state at 3.5 Å has a whole plane of the film shifted sideways by 0.3 Å, so its energy may depend on the slab's size."}, {"member": "Mo at 0.0 and 4.0 Å in Mo(321)", "RPBE": -0.5}, {"member": "Mo at 0.0 and 4.4 Å in Mo(110)"}, {"member": "Mo at 0.0 and 4.6 Å in Mo(100)", "rev-vdW-DF2": -0.09}, {"member": "Mo at 0.0 and 5.2 Å in Mo(111)", "rev-vdW-DF2": -0.08, "RPBE": -0.09}, {"member": "Mo at 0.1 and 4.6 Å in tetragonal MoSi₂(110)", "rev-vdW-DF2": 3.14, "RPBE": 3.17, "BEEF-vdW": 3.26, "r²SCAN+rVV10": 3.51}, {"member": "Mo at 0.6 and 4.1 Å in Mo₃Si(110)"}, {"member": "Mo at 1.1 and 5.0 Å in tetragonal MoSi₂(112)", "rev-vdW-DF2": 2.8, "RPBE": 2.78, "BEEF-vdW": 2.86, "r²SCAN+rVV10": 3.15}, {"member": "Mo at 1.2 and 4.6 Å in hexagonal MoSi₂(10-11)", "note": "At 1.2 Å the guest lies 1.0 Å off the site, beside or over the vacancy, rather than in it.", "rev-vdW-DF2": 2.88, "RPBE": 2.87, "BEEF-vdW": 2.95, "r²SCAN+rVV10": 3.1}, {"member": "N at 0.0 and 4.3 Å in TiN(100)", "note": "At 0.0 Å the guest lies 1.5 Å off the site, beside or over the vacancy, rather than in it. The state at 2.1 Å isn't the lowest that was found. A structure with one of the film's atoms moved by over 1.5 Å lies 1.49 eV lower, in rev-vdW-DF2 on the structures' mesh, and such structures weren't sought for themselves. The state at 4.3 Å may be a magnet, as its test with spin gave no usable energy.", "rev-vdW-DF2": 8.08, "RPBE": 7.27, "BEEF-vdW": 7.68, "r²SCAN+rVV10": 8.6}, {"member": "N at 0.0 and 4.8 Å in ε-TaN(10-11)", "note": "At 0.0 Å the guest lies 2.0 Å off the site, beside or over the vacancy, rather than in it. The state at 0.0 Å isn't the lowest that was found. A structure with the guest over 2.4 Å from the site lies 0.20 eV lower, in rev-vdW-DF2 on the structures' mesh, and such structures weren't sought for themselves. The state at 2.4 Å isn't the lowest that was found. A structure with one of the film's atoms moved by over 1.5 Å lies 0.75 eV lower, in rev-vdW-DF2 on the structures' mesh, and such structures weren't sought for themselves.", "rev-vdW-DF2": 8.13, "RPBE": 7.32, "BEEF-vdW": 7.74, "r²SCAN+rVV10": 8.52}, {"member": "Nb at 0.0 and 4.6 Å in Nb(110)", "BEEF-vdW": -0.7}, {"member": "Nb at 0.7 and 4.1 Å in NbSi₂(10-12)", "rev-vdW-DF2": 3.04, "RPBE": 3.01, "BEEF-vdW": 3.09, "r²SCAN+rVV10": 3.3}, {"member": "Ni at 0.0 and 4.0 Å in Ni(111)", "rev-vdW-DF2": -1.53, "RPBE": -1.46, "BEEF-vdW": -1.51, "r²SCAN+rVV10": -1.44}, {"member": "Ni at 0.0 and 4.4 Å in δ-Ni₂Si(100)", "note": "The clean slab may be a magnet, as its test with spin gave no usable energy. The state at 3.8 Å has one of the film's atoms 1.4 Å off its site, so its energy includes that rearrangement.", "RPBE": 0.6}, {"member": "Ni at 0.0 and 5.2 Å in Ni(100)", "rev-vdW-DF2": -1.6, "RPBE": -1.52, "BEEF-vdW": -1.57, "r²SCAN+rVV10": -1.49}, {"member": "Ni at 0.1 and 5.0 Å in NiSi(010)", "note": "The state at 1.6 Å isn't the lowest that was found. A structure with one of the film's atoms moved by over 1.5 Å lies 0.50 eV lower, in rev-vdW-DF2 on the structures' mesh, and such structures weren't sought for themselves.", "rev-vdW-DF2": 1.98, "RPBE": 1.89, "BEEF-vdW": 1.87, "r²SCAN+rVV10": 2.11}, {"member": "Ni at 0.2 and 4.2 Å in NiAl(110)", "rev-vdW-DF2": 1.73, "RPBE": 1.61, "BEEF-vdW": 1.66, "r²SCAN+rVV10": 1.69}, {"member": "Ni at 0.3 and 4.0 Å in NiSi(111)", "note": "The state at 1.7 Å isn't the lowest that was found. A structure with one of the film's atoms moved by over 1.5 Å lies 0.07 eV lower, in rev-vdW-DF2 on the structures' mesh, and such structures weren't sought for themselves.", "rev-vdW-DF2": 1.89, "RPBE": 1.79, "BEEF-vdW": 1.78, "r²SCAN+rVV10": 2.03}, {"member": "Ni at 0.7 and 3.8 Å in NiSi₂(111)", "note": "The state at 3.8 Å isn't the lowest that was found. A structure with one of the film's atoms moved by over 1.5 Å lies 0.49 eV lower, in rev-vdW-DF2 on the structures' mesh, and such structures weren't sought for themselves.", "rev-vdW-DF2": 2.84, "RPBE": 2.76, "BEEF-vdW": 2.72, "r²SCAN+rVV10": 3.43}, {"member": "Ni at 1.4 and 4.3 Å in NiAl(100)", "note": "The clean slab may be a magnet, as its test with spin gave no usable energy.", "rev-vdW-DF2": 1.76, "RPBE": 1.64, "BEEF-vdW": 1.68, "r²SCAN+rVV10": 1.77}, {"member": "Pd at 0.0 and 3.9 Å in Pd(100)", "rev-vdW-DF2": -2.85, "RPBE": -2.77, "BEEF-vdW": -2.73, "r²SCAN+rVV10": -2.91}, {"member": "Pd at 0.0 and 4.5 Å in Pd(111)", "rev-vdW-DF2": -2.85, "RPBE": -2.77, "BEEF-vdW": -2.73, "r²SCAN+rVV10": -2.91}, {"member": "Pt at 0.0 and 4.6 Å in Pt(111)", "rev-vdW-DF2": -2.85, "RPBE": -2.85, "BEEF-vdW": -2.79, "r²SCAN+rVV10": -3.06}, {"member": "Pt at 1.0 and 4.0 Å in PtSi(011)", "note": "At 1.0 Å the guest lies 1.0 Å off the site, beside or over the vacancy, rather than in it.", "rev-vdW-DF2": 1.78, "RPBE": 1.82, "BEEF-vdW": 1.76, "r²SCAN+rVV10": 2.01}, {"member": "Rh at 0.0 and 3.7 Å in Rh(100)", "rev-vdW-DF2": -1.65, "RPBE": -1.69, "BEEF-vdW": -1.69, "r²SCAN+rVV10": -1.74}, {"member": "Rh at 0.0 and 4.3 Å in Rh(111)", "rev-vdW-DF2": -1.66, "RPBE": -1.69, "BEEF-vdW": -1.72, "r²SCAN+rVV10": -1.76}, {"member": "Rh at 0.0 and 4.5 Å in Rh(211)", "rev-vdW-DF2": -1.64, "RPBE": -1.68, "BEEF-vdW": -1.71, "r²SCAN+rVV10": -1.74}, {"member": "Rh at 0.0 and 5.2 Å in Rh(110)", "note": "The state at 5.2 Å may be a magnet, as its test with spin gave no usable energy.", "rev-vdW-DF2": -1.87, "RPBE": -1.9, "BEEF-vdW": -1.93, "r²SCAN+rVV10": -2.0}, {"member": "Rh at 0.2 and 4.3 Å in RhAl(110)", "note": "The state at 4.3 Å may be a magnet, as its test with spin gave no usable energy.", "rev-vdW-DF2": 2.64, "RPBE": 2.57, "BEEF-vdW": 2.65, "r²SCAN+rVV10": 2.76}, {"member": "Rh at 0.5 and 3.3 Å in MnP-type RhSi(011)", "rev-vdW-DF2": 1.41, "RPBE": 1.43, "BEEF-vdW": 1.47, "r²SCAN+rVV10": 1.55}, {"member": "Ru at 0.0 and 3.9 Å in Ru(10-15)", "BEEF-vdW": -0.8}, {"member": "Ru at 0.0 and 4.2 Å in Ru(0001)"}, {"member": "Ru at 0.0 and 4.2 Å in RuAl(110)", "rev-vdW-DF2": 0.3}, {"member": "Ru at 0.0 and 4.4 Å in Ru(10-11)", "RPBE": -0.7}, {"member": "Ru at 0.0 and 4.6 Å in Ru(10-10)"}, {"member": "Ru at 0.2 and 4.2 Å in CsCl-type RuSi(110)", "rev-vdW-DF2": 2.29, "RPBE": 2.26, "BEEF-vdW": 2.35, "r²SCAN+rVV10": 2.58}, {"member": "Ru at 1.3 and 4.3 Å in RuAl(100)", "r²SCAN+rVV10": 0.04}, {"member": "Sc at 0.0 and 4.8 Å in ScSi(010)", "note": "The state at 4.8 Å may be a magnet, as its test with spin gave no usable energy.", "rev-vdW-DF2": 2.42, "RPBE": 2.38, "BEEF-vdW": 2.41, "r²SCAN+rVV10": 2.69}, {"member": "Sc at 0.2 and 4.9 Å in Al₃Sc(111)", "rev-vdW-DF2": 2.64, "RPBE": 2.46, "BEEF-vdW": 2.59, "r²SCAN+rVV10": 2.8}, {"member": "Si at 0.0 and 3.2 Å in Mo₃Si(110)"}, {"member": "Si at 0.0 and 3.8 Å in CoSi₂(110)", "rev-vdW-DF2": 0.03, "RPBE": 0.05, "BEEF-vdW": 0.03}, {"member": "Si at 0.0 and 4.1 Å in NbSi₂(10-12)"}, {"member": "Si at 0.0 and 4.2 Å in CsCl-type RuSi(110)"}, {"member": "Si at 0.0 and 4.2 Å in MnP-type RhSi(011)"}, {"member": "Si at 0.0 and 4.4 Å in C54-TiSi₂(111)", "BEEF-vdW": 0.3}, {"member": "Si at 0.0 and 4.4 Å in CoSi(100)", "note": "The clean slab may be a magnet, as its test with spin gave no usable energy.", "rev-vdW-DF2": 0.04, "RPBE": 0.05, "BEEF-vdW": 0.03, "r²SCAN+rVV10": 0.05}, {"member": "Si at 0.0 and 4.4 Å in tetragonal MoSi₂(112)"}, {"member": "Si at 0.0 and 4.4 Å in tetragonal WSi₂(112)"}, {"member": "Si at 0.0 and 4.5 Å in IrSi(011)"}, {"member": "Si at 0.0 and 4.5 Å in hexagonal MoSi₂(10-11)", "rev-vdW-DF2": 0.07, "RPBE": 0.09, "BEEF-vdW": 0.08, "r²SCAN+rVV10": 0.05}, {"member": "Si at 0.0 and 4.5 Å in tetragonal MoSi₂(110)"}, {"member": "Si at 0.0 and 4.6 Å in C54-TiSi₂(131)", "rev-vdW-DF2": 0.4, "BEEF-vdW": 0.4}, {"member": "Si at 0.0 and 4.6 Å in NiSi₂(111)"}, {"member": "Si at 0.0 and 4.9 Å in NiSi(111)", "rev-vdW-DF2": -0.1, "RPBE": -0.1, "r²SCAN+rVV10": -0.06}, {"member": "Si at 0.0 and 5.0 Å in NiSi(010)", "note": "The state at 3.3 Å may be a magnet, as its test with spin gave no usable energy.", "rev-vdW-DF2": -0.04, "RPBE": -0.04, "BEEF-vdW": -0.05, "r²SCAN+rVV10": 0.0}, {"member": "Si at 0.0 and 5.0 Å in TiSi(210)"}, {"member": "Si at 0.0 and 5.1 Å in PtSi(011)", "RPBE": -0.8}, {"member": "Si at 0.0 and 5.1 Å in Ti₅Si₃(0001)", "rev-vdW-DF2": 1.36, "RPBE": 1.27, "BEEF-vdW": 1.32, "r²SCAN+rVV10": 1.36}, {"member": "Si at 0.0 and 5.4 Å in C49-TiSi₂(021)", "note": "The state at 0.0 Å isn't the lowest that was found. A structure with the guest over 2.4 Å from the site lies 0.18 eV lower, in rev-vdW-DF2 on the structures' mesh, and such structures weren't sought for themselves.", "r²SCAN+rVV10": 0.3}, {"member": "Si at 0.0 and 5.6 Å in ZrSi₂(021)"}, {"member": "Si at 0.0 and 6.1 Å in CoSi₂(111)", "rev-vdW-DF2": 0.09, "BEEF-vdW": 0.1}, {"member": "Si at 0.4 and 5.4 Å in ScSi(010)", "note": "The state at 0.4 Å may be a magnet, as its test with spin gave no usable energy. The state at 2.1 Å may be a magnet, as its test with spin gave no usable energy. The state at 5.4 Å may be a magnet, as its test with spin gave no usable energy."}, {"member": "Si at 0.6 and 3.5 Å in δ-Ni₂Si(100)", "note": "The clean slab may be a magnet, as its test with spin gave no usable energy.", "BEEF-vdW": 0.08}, {"member": "Ta at 0.0 and 4.6 Å in Ta(110)"}, {"member": "Ta at 0.6 and 3.7 Å in ε-TaN(10-11)", "rev-vdW-DF2": 1.84, "RPBE": 1.77, "BEEF-vdW": 1.75, "r²SCAN+rVV10": 1.94}, {"member": "Ta at 1.3 and 4.0 Å in Al₃Ta(110)", "rev-vdW-DF2": 1.89, "RPBE": 1.88, "BEEF-vdW": 1.98, "r²SCAN+rVV10": 2.29}, {"member": "Ti at 0.0 and 4.5 Å in Ti(0001)", "note": "The clean slab is 0.02 eV lower with spin in rev-vdW-DF2, with a moment of 5.1 μB. Every method's energy includes that gain, and the structure wasn't relaxed with it.", "rev-vdW-DF2": -1.0, "BEEF-vdW": -0.99, "r²SCAN+rVV10": -1.08}, {"member": "Ti at 0.0 and 4.6 Å in C54-TiSi₂(131)", "rev-vdW-DF2": 2.68, "RPBE": 2.58, "BEEF-vdW": 2.66, "r²SCAN+rVV10": 2.84}, {"member": "Ti at 0.2 and 4.2 Å in TiN(100)", "rev-vdW-DF2": 1.64, "RPBE": 1.58, "BEEF-vdW": 1.54, "r²SCAN+rVV10": 1.64}, {"member": "Ti at 0.2 and 5.1 Å in Ti₅Si₃(0001)", "note": "The state at 3.8 Å wasn't fully relaxed, and has a force of 0.08 eV/Å. The state at 5.1 Å may be a magnet, as its test with spin gave no usable energy.", "rev-vdW-DF2": 1.24, "RPBE": 1.27, "BEEF-vdW": 1.25, "r²SCAN+rVV10": 1.39}, {"member": "Ti at 0.4 and 5.1 Å in TiSi(210)", "rev-vdW-DF2": 2.7, "RPBE": 2.64, "BEEF-vdW": 2.69, "r²SCAN+rVV10": 2.9}, {"member": "Ti at 1.0 and 4.5 Å in C49-TiSi₂(021)", "note": "At 1.0 Å the guest lies 0.8 Å off the site, beside or over the vacancy, rather than in it. The state at 4.5 Å isn't the lowest that was found. A structure with one of the film's atoms moved by over 1.5 Å lies 0.34 eV lower, in rev-vdW-DF2 on the structures' mesh, and such structures weren't sought for themselves.", "rev-vdW-DF2": 3.41, "RPBE": 3.3, "BEEF-vdW": 3.4, "r²SCAN+rVV10": 3.66}, {"member": "Ti at 1.0 and 4.7 Å in C54-TiSi₂(111)", "rev-vdW-DF2": 2.96, "RPBE": 2.85, "BEEF-vdW": 2.93, "r²SCAN+rVV10": 3.13}, {"member": "Ti at 1.3 and 4.0 Å in Al₃Ti(110)", "rev-vdW-DF2": 1.65, "RPBE": 1.63, "BEEF-vdW": 1.69, "r²SCAN+rVV10": 1.84}, {"member": "Ti at 1.3 and 4.2 Å in γ-TiAl(110)", "RPBE": 0.09, "BEEF-vdW": 0.1}, {"member": "W at 0.0 and 4.4 Å in W(110)", "rev-vdW-DF2": 0.08, "RPBE": 0.07, "BEEF-vdW": 0.08, "r²SCAN+rVV10": 0.06}, {"member": "W at 0.0 and 4.6 Å in W(100)"}, {"member": "W at 1.2 and 5.1 Å in tetragonal WSi₂(112)", "rev-vdW-DF2": 2.2, "RPBE": 2.17, "BEEF-vdW": 2.25, "r²SCAN+rVV10": 2.46}, {"member": "Zr at 1.1 and 4.6 Å in ZrSi₂(021)", "note": "The state at 4.6 Å isn't the lowest that was found. A structure with one of the film's atoms moved by over 1.5 Å lies 0.14 eV lower, in rev-vdW-DF2 on the structures' mesh, and such structures weren't sought for themselves.", "rev-vdW-DF2": 3.82, "RPBE": 3.72, "BEEF-vdW": 3.83, "r²SCAN+rVV10": 4.12}]}, {"quantity": "the energy at the outer site over that at the inner, in eV", "methods_and_checks": ["Plane-wave PAW DFT in VASP 6.6.1, with its usual datasets at 450 eV. rev-vdW-DF2 made the structures, from the proposals of the learned potential PET-MAD. RPBE, BEEF-vdW and r²SCAN+rVV10 are single points on those, with all lengths scaled to each one's own lattice. The face is an ideal one, in a small cell with no other defect, and energies are electronic unless they say otherwise. The outer site is that element's outermost, and the inner one the deepest that was calculated on the same sublattice, each with its depth under the face's outermost atoms. B, C, N, O, P, S, the halogens, Ga, As, In and Sb are counted from their hydrides less H2, H from H2, Mn from its free atom, and the rest from their solids. Our check against measurements, mostly quoted ones, had only lone atoms in pure metals, with no halogen and only two on a lattice site. It added the interstitials' zero-point energies. For the deepest H's energy against the enthalpy of solution in the bulk, in 14 cases (H), rev-vdW-DF2 was off by a mean 0.11 eV (24% of their mean size), and by 21% in the changes between them, which met our mark. The first figure is 42% in RPBE, 52% in BEEF-vdW and 23% in r²SCAN+rVV10. For the face's state against the deepest, beside the enthalpy of segregation, in 15 cases (C, S, Si and H), rev-vdW-DF2 was off by a mean 0.29 eV (23% of their mean size), and by 56% in the changes between them, which missed our mark. The first figure is 25% in RPBE, 25% in BEEF-vdW and 30% in r²SCAN+rVV10. Those on a lattice site were off by 0.70 eV (50%) and 0.75 eV (79%), against measurements that we had marked beforehand as weak."], "members": [{"member": "Co at 0.0 and 3.8 Å in CoSi₂(110)", "note": "The state at 1.9 Å isn't the lowest that was found. A structure with the guest over 2.4 Å from the site lies 0.96 eV lower, in rev-vdW-DF2 on the structures' mesh, and such structures weren't sought for themselves.", "rev-vdW-DF2": -1.77, "RPBE": -1.51, "BEEF-vdW": -1.55, "r²SCAN+rVV10": -1.85}, {"member": "Co at 0.1 and 4.3 Å in CoSi(100)", "note": "The clean slab may be a magnet, as its test with spin gave no usable energy.", "rev-vdW-DF2": -1.33, "RPBE": -1.13, "BEEF-vdW": -1.2, "r²SCAN+rVV10": -1.42}, {"member": "Co at 0.2 and 4.1 Å in CoAl(110)", "rev-vdW-DF2": -1.87, "RPBE": -1.67, "BEEF-vdW": -1.7, "r²SCAN+rVV10": -1.98}, {"member": "Co at 0.7 and 3.8 Å in CoSi₂(111)", "note": "At 0.7 Å the guest lies 0.9 Å off the site, beside or over the vacancy, rather than in it.", "rev-vdW-DF2": -1.32, "RPBE": -1.19, "BEEF-vdW": -1.21, "r²SCAN+rVV10": -1.37}, {"member": "Cu at 0.0 and 3.7 Å in Cu(110)", "rev-vdW-DF2": -0.08, "RPBE": 0.1}, {"member": "Cu at 0.0 and 4.1 Å in Cu(111)", "RPBE": 0.02, "BEEF-vdW": 0.05}, {"member": "Cu at 0.0 and 5.4 Å in Cu(100)", "rev-vdW-DF2": -0.01, "r²SCAN+rVV10": -0.08}, {"member": "Cu at 1.0 and 3.5 Å in θ-CuAl₂(001)", "note": "The state at 1.0 Å may be a magnet, as its test with spin gave no usable energy.", "r²SCAN+rVV10": -0.2}, {"member": "Ir at 0.0 and 3.8 Å in Ir(100)", "BEEF-vdW": -0.36, "r²SCAN+rVV10": -0.43}, {"member": "Ir at 0.0 and 4.4 Å in Ir(111)", "RPBE": -0.37, "BEEF-vdW": -0.4}, {"member": "Ir at 0.0 and 4.6 Å in Ir(211)", "rev-vdW-DF2": -1.0, "BEEF-vdW": -0.76}, {"member": "Ir at 0.3 and 4.4 Å in IrAl(110)", "rev-vdW-DF2": -1.69, "RPBE": -1.5, "BEEF-vdW": -1.51, "r²SCAN+rVV10": -1.68}, {"member": "Ir at 0.6 and 3.5 Å in IrSi(011)", "note": "At 0.6 Å the guest lies 1.0 Å off the site, beside or over the vacancy, rather than in it. The state at 3.5 Å has a whole plane of the film shifted sideways by 0.3 Å, so its energy may depend on the slab's size.", "rev-vdW-DF2": 0.02}, {"member": "Mo at 0.0 and 4.0 Å in Mo(321)", "rev-vdW-DF2": -1.0, "BEEF-vdW": -0.88, "r²SCAN+rVV10": -1.02}, {"member": "Mo at 0.0 and 4.4 Å in Mo(110)"}, {"member": "Mo at 0.0 and 4.6 Å in Mo(100)", "rev-vdW-DF2": -1.53, "RPBE": -1.36, "BEEF-vdW": -1.36, "r²SCAN+rVV10": -1.45}, {"member": "Mo at 0.0 and 5.2 Å in Mo(111)", "rev-vdW-DF2": -1.27, "RPBE": -1.07, "BEEF-vdW": -1.09, "r²SCAN+rVV10": -1.25}, {"member": "Mo at 0.1 and 4.6 Å in tetragonal MoSi₂(110)", "rev-vdW-DF2": -2.48, "RPBE": -2.37, "BEEF-vdW": -2.44, "r²SCAN+rVV10": -2.64}, {"member": "Mo at 0.6 and 4.1 Å in Mo₃Si(110)", "rev-vdW-DF2": -0.58}, {"member": "Mo at 1.1 and 5.0 Å in tetragonal MoSi₂(112)"}, {"member": "Mo at 1.2 and 4.6 Å in hexagonal MoSi₂(10-11)", "note": "At 1.2 Å the guest lies 1.0 Å off the site, beside or over the vacancy, rather than in it.", "rev-vdW-DF2": -1.43, "RPBE": -1.29, "BEEF-vdW": -1.32, "r²SCAN+rVV10": -1.37}, {"member": "N at 0.0 and 4.3 Å in TiN(100)", "note": "At 0.0 Å the guest lies 1.5 Å off the site, beside or over the vacancy, rather than in it. The state at 2.1 Å isn't the lowest that was found. A structure with one of the film's atoms moved by over 1.5 Å lies 1.49 eV lower, in rev-vdW-DF2 on the structures' mesh, and such structures weren't sought for themselves. The state at 4.3 Å may be a magnet, as its test with spin gave no usable energy.", "rev-vdW-DF2": -5.22, "RPBE": -4.95, "BEEF-vdW": -4.98, "r²SCAN+rVV10": -5.61}, {"member": "N at 0.0 and 4.8 Å in ε-TaN(10-11)", "note": "At 0.0 Å the guest lies 2.0 Å off the site, beside or over the vacancy, rather than in it. The state at 0.0 Å isn't the lowest that was found. A structure with the guest over 2.4 Å from the site lies 0.20 eV lower, in rev-vdW-DF2 on the structures' mesh, and such structures weren't sought for themselves. The state at 2.4 Å isn't the lowest that was found. A structure with one of the film's atoms moved by over 1.5 Å lies 0.75 eV lower, in rev-vdW-DF2 on the structures' mesh, and such structures weren't sought for themselves.", "rev-vdW-DF2": -6.09, "RPBE": -5.51, "BEEF-vdW": -5.67, "r²SCAN+rVV10": -6.35}, {"member": "Nb at 0.0 and 4.6 Å in Nb(110)"}, {"member": "Nb at 0.7 and 4.1 Å in NbSi₂(10-12)", "rev-vdW-DF2": -1.64, "RPBE": -1.55, "BEEF-vdW": -1.66, "r²SCAN+rVV10": -1.76}, {"member": "Ni at 0.0 and 4.0 Å in Ni(111)", "BEEF-vdW": -0.09}, {"member": "Ni at 0.0 and 4.4 Å in δ-Ni₂Si(100)", "note": "The clean slab may be a magnet, as its test with spin gave no usable energy. The state at 3.8 Å has one of the film's atoms 1.4 Å off its site, so its energy includes that rearrangement.", "rev-vdW-DF2": -0.95, "RPBE": -0.75, "r²SCAN+rVV10": -1.03}, {"member": "Ni at 0.0 and 5.2 Å in Ni(100)", "RPBE": -0.02, "BEEF-vdW": 0.0}, {"member": "Ni at 0.1 and 5.0 Å in NiSi(010)", "note": "The state at 1.6 Å isn't the lowest that was found. A structure with one of the film's atoms moved by over 1.5 Å lies 0.50 eV lower, in rev-vdW-DF2 on the structures' mesh, and such structures weren't sought for themselves.", "rev-vdW-DF2": -1.6, "RPBE": -1.37, "BEEF-vdW": -1.38, "r²SCAN+rVV10": -1.75}, {"member": "Ni at 0.2 and 4.2 Å in NiAl(110)", "rev-vdW-DF2": -1.28, "RPBE": -1.12, "BEEF-vdW": -1.13, "r²SCAN+rVV10": -1.3}, {"member": "Ni at 0.3 and 4.0 Å in NiSi(111)", "note": "The state at 1.7 Å isn't the lowest that was found. A structure with one of the film's atoms moved by over 1.5 Å lies 0.07 eV lower, in rev-vdW-DF2 on the structures' mesh, and such structures weren't sought for themselves.", "rev-vdW-DF2": -1.12, "RPBE": -0.99, "BEEF-vdW": -1.02, "r²SCAN+rVV10": -1.23}, {"member": "Ni at 0.7 and 3.8 Å in NiSi₂(111)", "note": "The state at 3.8 Å isn't the lowest that was found. A structure with one of the film's atoms moved by over 1.5 Å lies 0.49 eV lower, in rev-vdW-DF2 on the structures' mesh, and such structures weren't sought for themselves.", "rev-vdW-DF2": -1.02, "r²SCAN+rVV10": -1.29}, {"member": "Ni at 1.4 and 4.3 Å in NiAl(100)", "note": "The clean slab may be a magnet, as its test with spin gave no usable energy.", "rev-vdW-DF2": -0.14, "BEEF-vdW": -0.1, "r²SCAN+rVV10": -0.01}, {"member": "Pd at 0.0 and 3.9 Å in Pd(100)", "RPBE": 0.45, "BEEF-vdW": 0.43, "r²SCAN+rVV10": 0.38}, {"member": "Pd at 0.0 and 4.5 Å in Pd(111)"}, {"member": "Pt at 0.0 and 4.6 Å in Pt(111)", "rev-vdW-DF2": 0.3, "BEEF-vdW": 0.41, "r²SCAN+rVV10": 0.4}, {"member": "Pt at 1.0 and 4.0 Å in PtSi(011)", "note": "At 1.0 Å the guest lies 1.0 Å off the site, beside or over the vacancy, rather than in it.", "rev-vdW-DF2": -0.61, "RPBE": -0.4, "BEEF-vdW": -0.41}, {"member": "Rh at 0.0 and 3.7 Å in Rh(100)", "rev-vdW-DF2": -0.36}, {"member": "Rh at 0.0 and 4.3 Å in Rh(111)", "rev-vdW-DF2": -0.43, "r²SCAN+rVV10": -0.42}, {"member": "Rh at 0.0 and 4.5 Å in Rh(211)", "RPBE": -0.38, "BEEF-vdW": -0.37}, {"member": "Rh at 0.0 and 5.2 Å in Rh(110)", "note": "The state at 5.2 Å may be a magnet, as its test with spin gave no usable energy."}, {"member": "Rh at 0.2 and 4.3 Å in RhAl(110)", "note": "The state at 4.3 Å may be a magnet, as its test with spin gave no usable energy.", "rev-vdW-DF2": -1.65, "RPBE": -1.47, "BEEF-vdW": -1.47, "r²SCAN+rVV10": -1.71}, {"member": "Rh at 0.5 and 3.3 Å in MnP-type RhSi(011)", "rev-vdW-DF2": -0.05, "BEEF-vdW": 0.05, "r²SCAN+rVV10": 0.01}, {"member": "Ru at 0.0 and 3.9 Å in Ru(10-15)", "rev-vdW-DF2": -1.29, "RPBE": -1.01, "BEEF-vdW": -1.02, "r²SCAN+rVV10": -1.28}, {"member": "Ru at 0.0 and 4.2 Å in Ru(0001)", "rev-vdW-DF2": -1.16, "RPBE": -0.97, "BEEF-vdW": -0.97, "r²SCAN+rVV10": -1.18}, {"member": "Ru at 0.0 and 4.2 Å in RuAl(110)", "rev-vdW-DF2": -1.29, "RPBE": -1.09, "BEEF-vdW": -1.07, "r²SCAN+rVV10": -1.25}, {"member": "Ru at 0.0 and 4.4 Å in Ru(10-11)", "rev-vdW-DF2": -1.13, "r²SCAN+rVV10": -1.13}, {"member": "Ru at 0.0 and 4.6 Å in Ru(10-10)", "rev-vdW-DF2": -1.28, "RPBE": -1.04, "BEEF-vdW": -1.05, "r²SCAN+rVV10": -1.29}, {"member": "Ru at 0.2 and 4.2 Å in CsCl-type RuSi(110)", "rev-vdW-DF2": -1.47, "RPBE": -1.31, "BEEF-vdW": -1.32, "r²SCAN+rVV10": -1.53}, {"member": "Ru at 1.3 and 4.3 Å in RuAl(100)", "BEEF-vdW": 0.94, "r²SCAN+rVV10": 1.06}, {"member": "Sc at 0.0 and 4.8 Å in ScSi(010)", "note": "The state at 4.8 Å may be a magnet, as its test with spin gave no usable energy."}, {"member": "Sc at 0.2 and 4.9 Å in Al₃Sc(111)", "rev-vdW-DF2": -0.9, "RPBE": -0.77, "r²SCAN+rVV10": -0.95}, {"member": "Si at 0.0 and 3.2 Å in Mo₃Si(110)", "rev-vdW-DF2": 0.3}, {"member": "Si at 0.0 and 3.8 Å in CoSi₂(110)", "rev-vdW-DF2": -0.06, "RPBE": -0.01, "BEEF-vdW": -0.04, "r²SCAN+rVV10": -0.1}, {"member": "Si at 0.0 and 4.1 Å in NbSi₂(10-12)", "rev-vdW-DF2": 0.21}, {"member": "Si at 0.0 and 4.2 Å in CsCl-type RuSi(110)"}, {"member": "Si at 0.0 and 4.2 Å in MnP-type RhSi(011)"}, {"member": "Si at 0.0 and 4.4 Å in C54-TiSi₂(111)", "rev-vdW-DF2": -0.08, "RPBE": 0.04, "BEEF-vdW": 0.0, "r²SCAN+rVV10": 0.05}, {"member": "Si at 0.0 and 4.4 Å in CoSi(100)", "note": "The clean slab may be a magnet, as its test with spin gave no usable energy."}, {"member": "Si at 0.0 and 4.4 Å in tetragonal MoSi₂(112)", "RPBE": -0.42, "r²SCAN+rVV10": -0.42}, {"member": "Si at 0.0 and 4.4 Å in tetragonal WSi₂(112)"}, {"member": "Si at 0.0 and 4.5 Å in IrSi(011)", "r²SCAN+rVV10": -0.3}, {"member": "Si at 0.0 and 4.5 Å in hexagonal MoSi₂(10-11)", "rev-vdW-DF2": 0.06, "BEEF-vdW": 0.1, "r²SCAN+rVV10": 0.14}, {"member": "Si at 0.0 and 4.5 Å in tetragonal MoSi₂(110)", "rev-vdW-DF2": -0.43, "BEEF-vdW": -0.43, "r²SCAN+rVV10": -0.43}, {"member": "Si at 0.0 and 4.6 Å in C54-TiSi₂(131)", "RPBE": -0.07, "BEEF-vdW": -0.09, "r²SCAN+rVV10": -0.08}, {"member": "Si at 0.0 and 4.6 Å in NiSi₂(111)"}, {"member": "Si at 0.0 and 4.9 Å in NiSi(111)", "rev-vdW-DF2": -0.06, "RPBE": 0.01, "BEEF-vdW": 0.0, "r²SCAN+rVV10": -0.06}, {"member": "Si at 0.0 and 5.0 Å in NiSi(010)", "note": "The state at 3.3 Å may be a magnet, as its test with spin gave no usable energy.", "r²SCAN+rVV10": -0.21}, {"member": "Si at 0.0 and 5.0 Å in TiSi(210)", "rev-vdW-DF2": 0.1, "BEEF-vdW": 0.14}, {"member": "Si at 0.0 and 5.1 Å in PtSi(011)", "RPBE": 0.4, "BEEF-vdW": 0.37, "r²SCAN+rVV10": 0.37}, {"member": "Si at 0.0 and 5.1 Å in Ti₅Si₃(0001)", "rev-vdW-DF2": -0.09, "RPBE": 0.04, "BEEF-vdW": -0.02, "r²SCAN+rVV10": 0.03}, {"member": "Si at 0.0 and 5.4 Å in C49-TiSi₂(021)", "note": "The state at 0.0 Å isn't the lowest that was found. A structure with the guest over 2.4 Å from the site lies 0.18 eV lower, in rev-vdW-DF2 on the structures' mesh, and such structures weren't sought for themselves.", "rev-vdW-DF2": -0.09, "RPBE": 0.02, "BEEF-vdW": -0.01, "r²SCAN+rVV10": 0.03}, {"member": "Si at 0.0 and 5.6 Å in ZrSi₂(021)", "rev-vdW-DF2": -0.07, "RPBE": 0.04, "BEEF-vdW": 0.01, "r²SCAN+rVV10": 0.03}, {"member": "Si at 0.0 and 6.1 Å in CoSi₂(111)", "r²SCAN+rVV10": 0.1}, {"member": "Si at 0.4 and 5.4 Å in ScSi(010)", "note": "The state at 0.4 Å may be a magnet, as its test with spin gave no usable energy. The state at 2.1 Å may be a magnet, as its test with spin gave no usable energy. The state at 5.4 Å may be a magnet, as its test with spin gave no usable energy."}, {"member": "Si at 0.6 and 3.5 Å in δ-Ni₂Si(100)", "note": "The clean slab may be a magnet, as its test with spin gave no usable energy.", "rev-vdW-DF2": 0.21, "BEEF-vdW": 0.21}, {"member": "Ta at 0.0 and 4.6 Å in Ta(110)", "RPBE": -0.5}, {"member": "Ta at 0.6 and 3.7 Å in ε-TaN(10-11)", "rev-vdW-DF2": -1.56, "RPBE": -1.4, "BEEF-vdW": -1.5, "r²SCAN+rVV10": -1.61}, {"member": "Ta at 1.3 and 4.0 Å in Al₃Ta(110)"}, {"member": "Ti at 0.0 and 4.5 Å in Ti(0001)", "note": "The clean slab is 0.02 eV lower with spin in rev-vdW-DF2, with a moment of 5.1 μB. Every method's energy includes that gain, and the structure wasn't relaxed with it.", "r²SCAN+rVV10": -0.41}, {"member": "Ti at 0.0 and 4.6 Å in C54-TiSi₂(131)", "rev-vdW-DF2": -1.87, "RPBE": -1.7, "BEEF-vdW": -1.76, "r²SCAN+rVV10": -1.9}, {"member": "Ti at 0.2 and 4.2 Å in TiN(100)", "rev-vdW-DF2": 0.01, "RPBE": 0.09, "BEEF-vdW": 0.08, "r²SCAN+rVV10": 0.03}, {"member": "Ti at 0.2 and 5.1 Å in Ti₅Si₃(0001)", "note": "The state at 3.8 Å wasn't fully relaxed, and has a force of 0.08 eV/Å. The state at 5.1 Å may be a magnet, as its test with spin gave no usable energy.", "rev-vdW-DF2": -1.15, "RPBE": -1.06, "BEEF-vdW": -1.09, "r²SCAN+rVV10": -1.2}, {"member": "Ti at 0.4 and 5.1 Å in TiSi(210)", "rev-vdW-DF2": -1.6, "RPBE": -1.46, "BEEF-vdW": -1.53, "r²SCAN+rVV10": -1.66}, {"member": "Ti at 1.0 and 4.5 Å in C49-TiSi₂(021)", "note": "At 1.0 Å the guest lies 0.8 Å off the site, beside or over the vacancy, rather than in it. The state at 4.5 Å isn't the lowest that was found. A structure with one of the film's atoms moved by over 1.5 Å lies 0.34 eV lower, in rev-vdW-DF2 on the structures' mesh, and such structures weren't sought for themselves.", "rev-vdW-DF2": -1.36, "RPBE": -1.24, "BEEF-vdW": -1.26, "r²SCAN+rVV10": -1.29}, {"member": "Ti at 1.0 and 4.7 Å in C54-TiSi₂(111)", "rev-vdW-DF2": -1.12, "RPBE": -1.05, "BEEF-vdW": -1.08, "r²SCAN+rVV10": -1.13}, {"member": "Ti at 1.3 and 4.0 Å in Al₃Ti(110)", "rev-vdW-DF2": -0.03, "RPBE": 0.03, "BEEF-vdW": -0.01, "r²SCAN+rVV10": 0.02}, {"member": "Ti at 1.3 and 4.2 Å in γ-TiAl(110)"}, {"member": "W at 0.0 and 4.4 Å in W(110)", "rev-vdW-DF2": -1.14, "RPBE": -1.03, "BEEF-vdW": -1.09, "r²SCAN+rVV10": -1.16}, {"member": "W at 0.0 and 4.6 Å in W(100)", "rev-vdW-DF2": -2.0, "RPBE": -1.81, "BEEF-vdW": -1.86, "r²SCAN+rVV10": -1.85}, {"member": "W at 1.2 and 5.1 Å in tetragonal WSi₂(112)", "rev-vdW-DF2": -0.21, "RPBE": -0.1}, {"member": "Zr at 1.1 and 4.6 Å in ZrSi₂(021)", "note": "The state at 4.6 Å isn't the lowest that was found. A structure with one of the film's atoms moved by over 1.5 Å lies 0.14 eV lower, in rev-vdW-DF2 on the structures' mesh, and such structures weren't sought for themselves.", "rev-vdW-DF2": -1.17, "RPBE": -1.07, "BEEF-vdW": -1.14, "r²SCAN+rVV10": -1.16}]}]}